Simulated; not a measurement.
{"formula": "CaCuP2O7", "space_group": "P2_1/c", "property": "phonon spectrum", "method": {"name": "harmonic phonons by finite displacements in r²SCAN", "program": "The DFT code for the forces and phonopy 4.13 for the interpolation, with our own scripts for the force constants and sums", "known_error": "In our tests of r²SCAN on magnetic insulators, mostly with a U, the highest optical frequency at Γ, without any longitudinal shift, was typically 1% from the measured one and at worst 35% (17 crystals), and the entropy, which lacks the spins' part, up to 22% too low (4)."}, "notes": ["The force constants are from frozen waves at 10 distinct wavevectors, on a superlattice that is at least 19 Å across.", "The LO–TO splitting is from Born charges and ε∞ found by perturbation theory with PBEsol+U, on the crystal as relaxed in PBEsol+U, with a U of 7 eV on Cu, so the longitudinal modes and the highest frequency are less sure than the rest.", "The optical frequencies at Γ are without the shift of the longitudinal modes.", "The sums over the modes are given whether or not the crystal survives to each temperature, and leave out anharmonicity, thermal expansion and the spins' part.", "An instability between the calculated wavevectors could be missed, as could a weak one to a uniform strain.", "The Debye temperature is that of a Debye spectrum with the same mean frequency, and can lie far from the usual one, which rests on the sound waves.", "The dispersion's lines are in the reciprocal axes of the conventional cell, and run from Γ up to the wave that doubles the primitive cell. A point with * is interpolated, which is least sure for the lowest branches, and can make a real mode imaginary. At ζ = 0 the longitudinal modes have their shift for that direction. Only the lowest and the highest modes are listed, and … stands for the rest.", "Wavevectors q are in the reciprocal axes of the conventional cell.", "The remaining notes are on the crystal's structure and ground state.", "r²SCAN can choose the wrong magnetic order, or give one to a crystal that really has none."], "caution": "The crystal's structure or ground state is in some doubt; see the notes after the results.", "structure": {"cell": {"a": 5.233, "b": 8.035, "c": 13.256, "beta": 111.72}, "sites": [["Ca", "4e", 0.0126, 0.1786, 0.2242], ["Cu", "4e", 0.3163, 0.64, 0.6109], ["P", "4e", 0.3265, 0.2011, 0.0148], ["P", "4e", 0.4108, 0.0277, 0.6643], ["O", "4e", 0.1158, 0.1851, 0.9018], ["O", "4e", 0.1782, 0.0434, 0.7054], ["O", "4e", 0.2517, 0.1021, 0.0995], ["O", "4e", 0.3108, 0.1059, 0.5455], ["O", "4e", 0.3303, 0.6229, 0.7657], ["O", "4e", 0.3738, 0.6653, 0.4716], ["O", "4e", 0.498, 0.6496, 0.1547]], "relaxed_in": "r²SCAN", "starting_structure": "a measured one from the Crystallography Open Database"}, "values": {"has_imaginary_modes": false, "highest_frequency_cm-1": 1212, "optical_frequencies_at_gamma_cm-1": [79, 82, 93, 97, 103, 116, 118, 121, 126, 133, 133, 134, 140, 141, 141, 146, 148, 154, 162, 162, 166, 171, 176, 176, 177, 180, 180, 181, 193, 194, 196, 201, 206, 208, 212, 215, 215, 221, 225, 241, 244, 248, 248, 251, 255, 259, 262, 265, 271, 283, 296, 297, 299, 318, 322, 328, 331, 342, 346, 355, 363, 367, 379, 379, 381, 389, 389, 411, 413, 422, 426, 441, 444, 498, 502, 504, 506, 510, 522, 527, 529, 530, 531, 536, 538, 549, 556, 556, 576, 587, 594, 596, 597, 618, 625, 630, 632, 741, 742, 765, 768, 926, 929, 935, 947, 990, 995, 998, 1000, 1014, 1016, 1020, 1021, 1032, 1043, 1051, 1052, 1074, 1081, 1095, 1103, 1140, 1145, 1146, 1146, 1150, 1170, 1175, 1200], "highest_longitudinal_frequency_at_gamma_cm-1": 1212, "frequencies_at_zone_boundary_cm-1": {"q = (0, 0, 1/2)": [46, 46, 46, 46, 76, 76, 103, 103, 120, 120, 128, 128, 130, 130, 134, 134, 142, 142, 151, 151, 158, 158, 162, 162, 167, 167, 175, 175, 184, 184, 188, 188, 199, 199, 209, 209, 212, 212, 221, 221, 227, 227, 239, 239, 245, 245, 254, 254, 264, 264, 276, 276, 291, 291, 300, 300, 321, 321, 326, 326, 348, 348, 359, 359, 373, 373, 380, 380, 389, 389, 412, 412, 424, 424, 443, 443, 502, 502, 505, 505, 524, 524, 531, 531, 534, 534, 538, 538, 556, 556, 568, 568, 591, 591, 597, 597, 621, 621, 632, 632, 744, 744, 767, 767, 932, 932, 943, 943, 992, 992, 1002, 1002, 1014, 1014, 1026, 1026, 1045, 1045, 1059, 1059, 1077, 1077, 1100, 1100, 1142, 1142, 1148, 1148, 1169, 1169, 1200, 1200], "q = (0, 1/2, 0)": [59, 59, 74, 74, 86, 86, 100, 100, 116, 116, 128, 128, 139, 139, 141, 141, 145, 145, 148, 148, 159, 159, 160, 160, 166, 166, 177, 177, 183, 183, 190, 190, 204, 204, 204, 204, 209, 209, 215, 215, 221, 221, 233, 233, 239, 239, 248, 248, 269, 269, 288, 288, 291, 291, 300, 300, 305, 305, 323, 323, 346, 346, 362, 362, 372, 372, 379, 379, 392, 392, 406, 406, 439, 439, 443, 443, 494, 494, 503, 503, 515, 515, 532, 532, 542, 542, 550, 550, 561, 561, 572, 572, 589, 589, 595, 595, 620, 620, 625, 625, 749, 749, 767, 767, 926, 926, 956, 956, 991, 991, 1002, 1002, 1018, 1018, 1024, 1024, 1032, 1032, 1057, 1057, 1087, 1087, 1107, 1107, 1139, 1139, 1149, 1149, 1176, 1176, 1193, 1193], "q = (1/2, 0, 0)": [64, 78, 82, 92, 104, 109, 115, 115, 123, 123, 127, 131, 133, 138, 140, 142, 145, 154, 155, 155, 156, 161, 163, 166, 169, 176, 176, 176, 176, 189, 196, 200, 201, 203, 208, 213, 214, 216, 217, 230, 232, 232, 238, 239, 241, 244, 248, 254, 259, 261, 267, 275, 284, 286, 291, 302, 311, 316, 319, 333, 334, 345, 361, 364, 369, 378, 378, 379, 385, 390, 412, 414, 434, 435, 437, 438, 501, 501, 501, 513, 516, 517, 521, 522, 536, 536, 540, 542, 547, 555, 557, 559, 597, 597, 598, 601, 618, 623, 625, 627, 750, 753, 754, 758, 925, 928, 929, 929, 995, 996, 997, 997, 1024, 1025, 1027, 1028, 1030, 1035, 1056, 1074, 1081, 1086, 1103, 1109, 1141, 1142, 1157, 1164, 1165, 1186, 1191, 1198], "q = (0, 1/2, 1/2)": [66, 66, 78, 78, 86, 86, 98, 98, 113, 113, 134, 134, 136, 136, 139, 139, 148, 148, 150, 150, 151, 151, 155, 155, 166, 166, 176, 176, 184, 184, 195, 195, 199, 199, 202, 202, 215, 215, 215, 215, 226, 226, 229, 229, 243, 243, 249, 249, 268, 268, 274, 274, 299, 299, 300, 300, 306, 306, 323, 323, 346, 346, 361, 361, 373, 373, 379, 379, 393, 393, 406, 406, 440, 440, 441, 441, 495, 495, 500, 500, 518, 518, 535, 535, 539, 539, 550, 550, 559, 559, 570, 570, 590, 590, 594, 594, 622, 622, 623, 623, 750, 750, 767, 767, 928, 928, 952, 952, 992, 992, 999, 999, 1020, 1020, 1026, 1026, 1033, 1033, 1056, 1056, 1089, 1089, 1103, 1103, 1142, 1142, 1143, 1143, 1183, 1183, 1189, 1189], "q = (1/2, 0, 1/2)": [70, 70, 92, 92, 106, 106, 120, 120, 121, 121, 132, 132, 136, 136, 138, 138, 147, 147, 151, 151, 159, 159, 167, 167, 169, 169, 177, 177, 183, 183, 195, 195, 198, 198, 211, 211, 217, 217, 226, 226, 236, 236, 240, 240, 240, 240, 247, 247, 264, 264, 268, 268, 289, 289, 295, 295, 309, 309, 328, 328, 348, 348, 354, 354, 373, 373, 382, 382, 385, 385, 411, 411, 435, 435, 440, 440, 501, 501, 506, 506, 516, 516, 521, 521, 536, 536, 542, 542, 551, 551, 559, 559, 597, 597, 599, 599, 620, 620, 627, 627, 751, 751, 756, 756, 927, 927, 929, 929, 995, 995, 998, 998, 1025, 1025, 1028, 1028, 1033, 1033, 1065, 1065, 1083, 1083, 1107, 1107, 1141, 1141, 1159, 1159, 1178, 1178, 1194, 1194], "q = (1/2, 1/2, 0)": [92, 92, 98, 98, 107, 107, 118, 118, 124, 124, 130, 130, 135, 135, 142, 142, 151, 151, 155, 155, 160, 160, 165, 165, 171, 171, 178, 178, 184, 184, 189, 189, 200, 200, 206, 206, 212, 212, 224, 224, 225, 225, 235, 235, 248, 248, 250, 250, 259, 259, 278, 278, 290, 290, 293, 293, 301, 301, 321, 321, 352, 352, 359, 359, 366, 366, 374, 374, 396, 396, 402, 402, 440, 440, 445, 445, 494, 494, 505, 505, 520, 520, 527, 527, 537, 537, 540, 540, 560, 560, 572, 572, 592, 592, 597, 597, 615, 615, 619, 619, 754, 754, 755, 755, 924, 924, 937, 937, 994, 994, 995, 995, 1026, 1026, 1030, 1030, 1038, 1038, 1054, 1054, 1089, 1089, 1108, 1108, 1147, 1147, 1161, 1161, 1176, 1176, 1190, 1190], "q = (1/2, 1/2, 1/2)": [94, 94, 97, 97, 114, 114, 116, 116, 124, 124, 124, 124, 139, 139, 140, 140, 152, 152, 154, 154, 161, 161, 167, 167, 169, 169, 179, 179, 180, 180, 192, 192, 196, 196, 210, 210, 213, 213, 225, 225, 229, 229, 232, 232, 246, 246, 247, 247, 264, 264, 266, 266, 289, 289, 299, 299, 313, 313, 314, 314, 356, 356, 357, 357, 369, 369, 370, 370, 393, 393, 404, 404, 440, 440, 444, 444, 497, 497, 501, 501, 523, 523, 525, 525, 538, 538, 540, 540, 560, 560, 570, 570, 594, 594, 597, 597, 615, 615, 618, 618, 754, 754, 755, 755, 924, 924, 937, 937, 994, 994, 995, 995, 1026, 1026, 1030, 1030, 1038, 1038, 1053, 1053, 1094, 1094, 1103, 1103, 1153, 1153, 1156, 1156, 1182, 1182, 1185, 1185]}, "dispersion_cm-1": {"(ζ, 0, 0)": {"ζ = 0": [0, 0, 0, 79, 82, 93, 97, 103, 116, 118, 121, 126, 133, 133, 134, 140, 141, "…", 1150, 1153, 1170, 1200, 1210], "ζ = 1/4*": [43, 54, 79, 81, 89, 104, 105, 114, 119, 123, 127, 129, 130, 133, 140, "…", 1157, 1167, 1172, 1194, 1206], "ζ = 1/2": [64, 78, 82, 92, 104, 109, 115, 115, 123, 123, 127, 131, 133, 138, 140, "…", 1164, 1165, 1186, 1191, 1198]}, "(0, ζ, 0)": {"ζ = 0": [0, 0, 0, 79, 82, 93, 97, 103, 118, 119, 121, 126, 133, 134, 134, 141, 141, "…", 1150, 1170, 1175, 1178, 1204], "ζ = 1/4*": [29, 41, 65, 78, 82, 90, 92, 104, 108, 119, 126, 130, 134, 135, 137, "…", 1150, 1171, 1178, 1182, 1201], "ζ = 1/2": [59, 59, 74, 74, 86, 86, 100, 100, 116, 116, 128, 128, 139, 139, 141, 141, 145, 145, 148, 148, 159, 159, 160, 160, 166, 166, 177, 177, 183, 183, "…", 1107, 1107, 1139, 1139, 1149, 1149, 1176, 1176, 1193, 1193]}, "(0, 0, ζ)": {"ζ = 0": [0, 0, 0, 79, 82, 93, 97, 103, 116, 118, 121, 126, 133, 133, 135, 140, 141, "…", 1150, 1166, 1170, 1197, 1200], "ζ = 1/4*": [23, 23, 39, 67, 67, 99, 101, 107, 112, 117, 122, 127, 130, 133, 137, "…", 1149, 1167, 1170, 1198, 1200], "ζ = 1/2": [46, 46, 46, 46, 76, 76, 103, 103, 120, 120, 128, 128, 130, 130, 134, 134, 142, 142, 151, 151, 158, 158, 161, 161, 167, 167, 175, 175, 184, 184, "…", 1100, 1100, 1142, 1142, 1148, 1148, 1169, 1169, 1199, 1199]}}, "density_of_states": {"bin_width_cm-1": 100, "percent_of_modes": [4, 21, 17, 11, 6, 14, 3, 3, 0, 6, 8, 7, 0]}, "mean_frequency_cm-1": 484, "mean_frequency_by_element_cm-1": {"Ca": 184, "Cu": 203, "P": 640, "O": 523}, "debye_temperature_of_the_mean_frequency_K": 929, "widest_gap_cm-1": 156, "branch_groups": [{"branches": 72, "range_cm-1": [0, 414], "kinetic_energy_percent": {"O": 56, "Ca": 16, "Cu": 16, "P": 12}}, {"branches": 4, "range_cm-1": [422, 446], "kinetic_energy_percent": {"O": 85, "P": 11}}, {"branches": 16, "range_cm-1": [493, 576], "kinetic_energy_percent": {"O": 78, "P": 20}}, {"branches": 4, "range_cm-1": [586, 601], "kinetic_energy_percent": {"O": 79, "P": 18}}, {"branches": 4, "range_cm-1": [614, 633], "kinetic_energy_percent": {"O": 76, "P": 22}}, {"branches": 4, "range_cm-1": [741, 768], "kinetic_energy_percent": {"O": 57, "P": 43}}, {"branches": 4, "range_cm-1": [924, 961], "kinetic_energy_percent": {"O": 80, "P": 20}}, {"branches": 24, "range_cm-1": [990, 1212], "kinetic_energy_percent": {"O": 67, "P": 33}}], "zero_point_energy_meV_per_atom": 90.1, "vibrational_free_energy_meV_per_atom": {"50 K": 90, "100 K": 89, "200 K": 81, "298 K": 67, "600 K": -7, "1000 K": -157}, "vibrational_entropy_J_per_K_mol_atoms": {"50 K": 0.9, "100 K": 3.9, "200 K": 10.7, "298 K": 16.5, "600 K": 30.0, "1000 K": 41.5}, "isochoric_heat_capacity_J_per_K_mol_atoms": {"50 K": 2.3, "100 K": 6.8, "200 K": 12.8, "298 K": 16.4, "600 K": 21.6, "1000 K": 23.6}, "isochoric_specific_heat_at_298_K_J_per_g_K": 0.652, "mean_on_site_force_constant_N_per_m": {"Ca": 93, "Cu": 201, "P": 1009, "O": 360}, "rms_displacement_along_one_axis_at_298_K_Å": {"Ca": 0.093, "Cu": 0.081, "P": 0.071, "O": 0.092}, "rms_displacement_along_one_axis_at_0_K_Å": {"Ca": 0.051, "Cu": 0.041, "P": 0.04, "O": 0.057}, "rms_displacement_by_axis_at_298_K_Å": {"Ca": {"a": 0.084, "b": 0.094, "c": 0.094}, "Cu": {"a": 0.085, "b": 0.076, "c": 0.075}, "P": {"a": 0.071, "b": 0.071, "c": 0.068}, "O": {"a": 0.093, "b": 0.092, "c": 0.088}}}, "ground_state": {"method": "r²SCAN", "program": "dft", "energy_above_hull_meV_per_atom": 0, "magnetic_order": "antiferromagnetic"}, "notes_on_the_results": {"notes": ["The zone's boundary is listed only where a wave doubles the cell. The softest mode there has 40% of its kinetic energy on O, 23% on Cu, 22% on P and 15% on Ca, and moves the atoms mostly along b.", "The forces are those of its calculated antiferromagnetic order at 0 K.", "The remaining notes are on the crystal's structure and ground state.", "Learned potentials relaxed some other structures of this formula and put them higher, and DFT didn't calculate them, so one may still be lower.", "Without a U, the gap in r²SCAN of a compound with moments on an open d shell can be several times too narrow."]}, "run_times": {"this_property": ["r²SCAN single point, 435 runs (spin-polarised): from 32 s (44 atoms, 48 k-points) to 11 min (176 atoms, 12 k-points) on 16 vCPUs, summing to 17 h.", "PBEsol+U single point, 3 runs (44 atoms, spin-polarised): from 14 s (24 k-points) to 94 s (72 k-points) on 16 vCPUs (Intel Xeon), summing to 2.2 min.", "PBEsol+U search for the lowest filling of the orbitals (44 atoms, 6 k-points, spin-polarised, light settings): 41 s on 4 vCPUs (AMD EPYC).", "PBEsol+U relaxation (44 atoms, 24 k-points, spin-polarised, 8 steps): 31 s on 16 vCPUs (AMD EPYC).", "PBEsol+U single point with band energies, 3 runs (44 atoms, 72 k-points, spin-polarised): from 51 s (bands at 15 k-points) to 1.9 min (bands at 79 k-points) on 16 vCPUs (Intel Xeon), summing to 3.7 min.", "PBEsol+U DFPT permittivity and Born charges with their ground state (44 atoms, 30 k-points, further k-points of its own for the field's response, spin-polarised): 3.9 min on 16 vCPUs (AMD EPYC).", "phonopy, phonon spectrum and thermal properties from given force constants (44 atoms): 15 s on 4 vCPUs (AMD EPYC).", "phonopy, phonon density of states from given force constants (44 atoms): 5 s on 4 vCPUs (AMD EPYC).", "phonopy, phonon dispersion from given force constants (44 atoms): 3 s on 4 vCPUs (AMD EPYC).", "Together these used 271 vCPU-hours."]}}